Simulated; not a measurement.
{"formula": "Sc7SnS5", "space_group": "Cmcm", "property": "relaxed structure and formation energy", "method": {"name": "r²SCAN", "program": "dft", "known_error": "On compounds other than oxides and halides in our tests, it missed measured formation enthalpies by 0.06 eV per atom and volumes by 1.6% on average. Its competing phases and elements may have used any of our builds. Put on one zero, their energies agreed within 0.13 meV per atom in nine of ten, but about one magnetic run in fifty ended in another state."}, "notes": ["A learned potential took the relaxation's first steps, and DFT finished it. No distortion of lower symmetry was looked for, except any that an order of spins or orbitals brings, so the crystal may be unstable against one.", "The values with spin–orbit coupling rest on a further run, with no atom moved. All the others leave it out.", "The hull is built from a list of measured and predicted phases of these elements, in the same method. Most of those were relaxed by a learned potential and then loosely by DFT, which in a few left the potential's cell as it was.", "In our tests the cohesive energies of 22 transition metals missed by 0.4 eV per atom on average, and a compound carries its elements' errors in proportion.", "The states at the Fermi level are averaged over about 0.1 eV.", "A label such as Sc1 counts that element's sites, in the structure's order.", "The formation energy is relative to hcp Sc (ferromagnetic in r²SCAN, unlike the real metal; the moments lower that metal by about 40 meV per Sc atom), grey Sn and orthorhombic S₈.", "Our list of phases has no other structure of this formula, so none was compared."], "structure": {"cell": {"a": 3.697, "b": 12.249, "c": 21.977}, "sites": [["Sc", "4c", 0, 0.4916, 0.25], ["Sc", "8f", 0, 0.0934, 0.6126], ["Sc", "8f", 0, 0.1762, 0.173], ["Sc", "8f", 0, 0.3611, 0.5354], ["Sn", "4c", 0, 0.8066, 0.25], ["S", "4a", 0, 0, 0], ["S", "8f", 0, 0.2746, 0.0714], ["S", "8f", 0, 0.4543, 0.6393]], "relaxed_in": "r²SCAN", "before_relaxation": {"source": "a calculated one from the Alexandria database", "space_group": "Cmcm", "cell": {"a": 3.693, "b": 12.289, "c": 22.026}, "sites": [["Sc", "4c", 0, 0.4918, 0.25], ["Sc", "8f", 0, 0.0929, 0.6129], ["Sc", "8f", 0, 0.176, 0.1723], ["Sc", "8f", 0, 0.362, 0.5355], ["Sn", "4c", 0, 0.8061, 0.25], ["S", "4a", 0, 0, 0], ["S", "8f", 0, 0.2751, 0.0713], ["S", "8f", 0, 0.4542, 0.6395]]}}, "values": {"formation_energy_eV_per_atom": -1.775, "energy_above_hull_meV_per_atom": 14, "cohesive_energy_eV_per_atom": 5.33, "band_gap_eV": 0.0, "states_at_fermi_level_per_eV_per_atom": 0.74, "unenhanced_sommerfeld_coefficient_mJ_per_K2_per_mol_of_atoms": 1.74, "density_g_per_cm3": 3.96, "volume_Å3_per_atom": 19.14, "magnetic_order": "none", "formation_energy_with_spin_orbit_eV_per_atom": -1.775, "band_gap_with_spin_orbit_eV": 0.0, "states_at_fermi_level_with_spin_orbit_per_eV_per_atom": 0.74, "dimensions_of_bonding": 3, "is_polar": false, "nearest_neighbours_Å": {"Sc–S": 2.52, "Sc–Sn": 2.92}, "neighbours": {"Sc1": "2 S at 2.52 Å (149° apart), 2 Sn at 2.92 Å and 10 Sc (4 at 3.38, 4 at 3.69 and 2 at 3.70 Å)", "Sc2": "5 S (2 at 2.58, 2 at 2.62 and 1 at 2.73 Å), 1 Sn at 3.26 Å and 12 Sc at 3.56 to 3.79 Å", "Sc3": "3 S (1 at 2.54 and 2 at 2.55 Å), 2 Sn at 2.97 Å and 10 Sc at 3.38 to 3.70 Å", "Sc4": "6 S at 2.55 to 2.63 Å and 12 Sc at 3.57 to 3.79 Å [ScS₆ octahedron]", "Sn": "8 Sc (2 at 2.92, 4 at 2.97 and 2 at 3.26 Å)", "S1": "6 Sc (4 at 2.63 and 2 at 2.73 Å)", "S2": "6 Sc at 2.54 to 2.62 Å", "S3": "6 Sc (1 at 2.52, 3 at 2.55 and 2 at 2.58 Å)"}, "shortest_distances_of_other_pairs_Å": {"Sn–Sn": 3.7}, "lowest_mixture_of_other_formulas": [{"formula": "ScS", "space_group": "P6_3/mmc", "share_of_atoms": 0.744, "formation_energy_eV_per_atom": -2.123, "structure_is_by_analogy": true}, {"formula": "Sc10Sn6S", "space_group": "P-31m", "share_of_atoms": 0.218, "formation_energy_eV_per_atom": -0.965, "structure_is_from": "our own calculations"}, {"formula": "Sc", "share_of_atoms": 0.038}], "energy_above_that_mixture_meV_per_atom": 14}, "notes_on_the_results": {"notes": ["Through its 2 to 6 S, each Sc shares edges with 0 to 12 Sc, and corners with 6 to 10 Sc (Sc–S–Sc 83 to 180°). That count leaves out Sn.", "No lower state came from starting with parallel or opposed spins."]}, "run_times": {"relaxation_and_ground_state": ["The learned potential PET-MAD, first guess at the structure, which DFT may not use (26 atoms): 10 s on 4 vCPUs (AMD EPYC).", "r²SCAN single point (26 atoms, 24 k-points, spin-polarised): 2.9 min on 4 vCPUs (Intel Xeon).", "r²SCAN single point, 14 runs: from 7 s (26 atoms, 80 k-points, light settings) to 3.5 min (52 atoms, 48 k-points, spin-polarised, light settings) on 16 vCPUs, summing to 12 min.", "r²SCAN relaxation, 2 runs (26 atoms): 41 s (80 k-points, 5 steps) and 69 s (216 k-points, 3 steps) on 16 vCPUs (Intel Xeon).", "r²SCAN single point with band energies (26 atoms, 96 k-points, bands at 101 k-points): 35 s on 16 vCPUs (AMD EPYC).", "r²SCAN single point with density of states (26 atoms, 54 k-points, 432-point k-mesh for the density of states): 49 s on 16 vCPUs (Intel Xeon).", "r²SCAN+SOC single point with density of states (26 atoms, 54 k-points, 432-point k-mesh for the density of states): 2.0 min on 16 vCPUs (Intel Xeon).", "Together these used 4.7 vCPU-hours."]}}